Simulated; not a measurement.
{"formula": "Sr2NiPt3Ga4", "space_group": "P-4m2", "property": "orbital make-up of the electronic states", "method": {"name": "r²SCAN, with Löwdin's projections of the states", "program": "our DFT code", "known_error": "In our tests on 61 crystals, our DFT code and VASP agreed within 0.05 eV on a centre and 1 point on a share nine times in ten, but another choice of orbitals often changes a share by 10 to 60% of itself, and typically moves a centre by 0.1 eV, or by 0.3 for an early metal's d and 0.7 for a metal's p."}, "notes": ["Our DFT code projects the states on free atoms' orbitals, made orthogonal by Löwdin's method, and our own script averages over energy, so counts and shares are approximate.", "A shell's centre is the mean energy of the middle 80% of its filled states, over all its element's atoms, and its marks are the means around their 10% and 90% points. Its count includes its share of the bonds, so a formally empty shell has one too.", "Energies are from the Fermi level, and states are counted down to −12 eV, or −17 for Ga 4s and Ga 4p. A shell may have gaps between its marks, so its centre is a mean and needn't be a level. Weight in a distant band can pull a mark far out, and the centre too.", "Densities of states are of both spins, and are converged to about 5%, except beside narrow peaks and in dips. Those at the Fermi level are averaged over about 0.1 eV, so beside a steep edge they take in its tail.", "The rest of the states lies in shells that aren't named, such as most elements' outer s, or in no orbital, as between the atoms. Most metals' empty p shells aren't projected on, so their neighbours' counts and shares take in part of that weight.", "The empty d shell of Sr is projected on for the shares, and not for the counts.", "The d shell of Sr is wide enough to take in part of the neighbours' states, so its weight at the Fermi level can be too high.", "These states are calculated without spin–orbit coupling, which would split Pt 5d."], "values": {"filled_shells": {"Ni 3d": {"electrons_per_atom": 9.0, "centre_eV": -1.64, "lower_mark_eV": -2.5, "upper_mark_eV": -0.9}, "Pt 5d": {"electrons_per_atom": 9.1, "centre_eV": -3.61, "lower_mark_eV": -5.1, "upper_mark_eV": -2.2}, "Ga 4s": {"electrons_per_atom": 1.3, "centre_eV": -6.68, "lower_mark_eV": -8.9, "upper_mark_eV": -1.6}, "Ga 4p": {"electrons_per_atom": 2.3, "centre_eV": -3.21, "lower_mark_eV": -6.4, "upper_mark_eV": -0.5}}, "states_at_the_fermi_level_per_eV_per_atom": 0.51, "mean_states_per_eV_per_atom_in_ranges_from_the_fermi_level": {"−1.5 to 0 eV": 0.53, "−0.3 to 0 eV": 0.52, "0 to 0.3 eV": 0.53, "0 to 1.5 eV": 0.45}, "shares_at_the_fermi_level_percent": {"Ga 4p": 36, "Pt 5d": 18, "Ni 3d": 16, "Sr 4d": 15, "Ga 4s": 6, "the rest": 9}, "states_at_the_fermi_level_per_eV_per_atom_of_its_element": {"Sr 4d": 0.38, "Ni 3d": 0.83, "Pt 5d": 0.31, "Ga 4s": 0.071, "Ga 4p": 0.46}}, "structure": {"cell": {"a": 4.344, "c": 10.233}, "sites": [["Sr", "2g", 0, 0.5, 0.2444], ["Ni", "1a", 0, 0, 0], ["Pt", "1b", 0.5, 0.5, 0], ["Pt", "2g", 0, 0.5, 0.6323], ["Ga", "1c", 0.5, 0.5, 0.5], ["Ga", "1d", 0, 0, 0.5], ["Ga", "2g", 0, 0.5, 0.8821]], "relaxed_in": "r²SCAN", "starting_structure": "a calculated one from the Alexandria database"}, "ground_state": {"method": "r²SCAN", "program": "our DFT code", "energy_above_hull_meV_per_atom": 12, "magnetic_order": "none"}, "notes_on_the_results": {"notes": ["Within 1.5 eV of the Fermi level the density of states, per eV and atom and averaged over about 0.1 eV, is highest (1.22) at the lower end of that range. Within 1.5 eV of the Fermi level it is lowest (0.34) at the upper end of that range."]}, "run_times": {"this_property": ["Our DFT code, r²SCAN single point with density of states, 2 runs (10 atoms, 256 k-points, 1,575-point k-mesh for the density of states): 34 to 36 s each on 16 vCPUs (AMD EPYC).", "Of these, the runs added for the analysis of the shells (methods run: r²SCAN) used 9.6 vCPU-minutes.", "Of these, the runs added for the analysis of the Fermi level (methods run: r²SCAN) used 9.1 vCPU-minutes.", "A calculation may also rest on runs that weren't added for it."]}}